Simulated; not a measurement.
{"formula": "LiMoO2(AsO4)", "space_group": "Pna2_1", "property": "refractive index and optical absorption", "method": {"name": "r²SCAN by independent particles, moved to HSE06's gap, without excitons, local fields, phonons or spin–orbit coupling", "program": "dft", "known_error": "In our tests on 54 crystals with direct gaps over 1.2 eV, it missed the refractive index measured below the gap by 3% on average, while Abbe numbers were about a quarter too high, and absorption near the edge was often only half the measured."}, "notes": ["The onsets share the error of HSE06's gap. In our tests on 35 oxides of early transition metals to which it gave over 4 eV, HSE06's gap was always wider than the measured one, mostly an edge of absorption, by 1.0 eV on average.", "The remaining notes are on the crystal's structure and ground state.", "The gap in r²SCAN is typically 20 to 30% too narrow, by our tests."], "structure": {"cell": {"a": 9.387, "b": 4.915, "c": 8.906}, "sites": [["Li", "4a", 0.1218, 0.1035, 0], ["Mo", "4a", 0.1617, 0.1093, 0.3539], ["As", "4a", 0.0512, 0.4006, 0.6729], ["O", "4a", 0.0044, 0.7942, 0.3164], ["O", "4a", 0.0145, 0.2383, 0.5075], ["O", "4a", 0.0229, 0.2895, 0.179], ["O", "4a", 0.2334, 0.4438, 0.6798], ["O", "4a", 0.2458, 0.9049, 0.8556], ["O", "4a", 0.2503, 0.9203, 0.4827]], "relaxed_in": "r²SCAN", "starting_structure": "a measured one from the Crystallography Open Database"}, "values": {"refractive_index_at_long_wavelengths": 2.02, "electronic_permittivity": 4.09, "refractive_index_at_589_nm": 2.08, "refractive_index_at_589_nm_by_polarisation": {"along a": 2.02, "along b": 2.18, "along c": 2.03}, "birefringence_at_long_wavelengths": 0.147, "birefringence_at_589_nm": 0.161, "abbe_number": 26, "onset_of_direct_absorption_at_1_per_μm_eV": 4.29, "onset_above_band_gap_eV": 0.19, "onset_of_direct_absorption_at_10_per_μm_eV": 4.75, "direct_absorption_at_589_nm_per_μm": 0, "efficiency_of_an_ideal_solar_cell_0.5_μm_thick_by_direct_absorption_percent": 0.0}, "ground_state": {"method": "r²SCAN", "program": "dft", "energy_above_hull_meV_per_atom": 18, "magnetic_order": "none"}, "notes_on_the_results": {"notes": ["Every transition is moved up by 1.22 eV, which makes the least direct gap 4.13 eV, as in HSE06. The band gap in HSE06 is 4.10 eV, and without phonons nothing is absorbed between the two.", "The transition across r²SCAN's least direct gap, at Γ, is forbidden or nearly so: its Kane energy 2|p|²/m is under 0.01 eV. The first transition at that point whose mean Kane energy is 1 eV or more lies 1.34 eV higher.", "The polarisations' onsets lie close together: their spread, from where one reaches 1 per μm to where all do, is 0.02 eV.", "Up to 11 eV, the mean ε₂, smoothed by 0.1 eV, has peaks of 6.5 at 6.3 eV, 3.9 at 8.4 eV and 3.9 at 10.0 eV."]}, "run_times": {"this_property": ["HSE06 single point with band energies (36 atoms, 45 k-points, bands at 7 k-points): 72 s on 16 vCPUs (AMD EPYC).", "r²SCAN single point with independent-particle optics (36 atoms, 54 k-points, 251 bands, k·p interpolation between the k-points): 3.3 min on 4 vCPUs (AMD EPYC).", "r²SCAN single point with independent-particle optics (36 atoms, 54 k-points, 1 k-point for the optics, 73 empty bands): 28 s on 16 vCPUs (AMD EPYC).", "Together these used 40 vCPU-minutes."]}}